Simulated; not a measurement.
{"formula": "Ca2Mg3Pt2Sn", "space_group": "Cm", "property": "optical response and colour of a metal", "method": {"name": "r²SCAN", "program": "dft", "known_error": "In our tests on 21 metals, its reflectance near 633 nm missed the measured one by 4 percentage points in the median, but by 19 to 28 in copper, TiN and AuAl₂, and in an earlier test by 38 in VN."}, "notes": ["The spectrum is that of independent particles, without local fields or spin–orbit coupling. The free electrons' damping isn't calculated, but taken as 0.1 eV. The transitions between bands are smeared by 0.1 eV, and their lifetimes, which would smooth peaks and dips, are left out.", "A reflectance is a flat surface's at normal incidence, and the colour is that of its mirror reflection in daylight. They and ε are means over polarisations. The film is free-standing and has that mean ε, and the sunlight is AM1.5G. The sphere is far smaller than the wavelength, and a value for a range is a mean over photon energy. The dip is the lowest clear local minimum from 390 to 750 nm, and its place is only rough.", "The lowest plasmon is taken as the first energy at which ε₁ rises through zero with an ε₂ under 2, or under 5 if that zero is sharp. The strongest peak of energy loss can lie far higher. Over 8 eV ε₁ often grazes zero, so the plasmon can be many eV wide, and another zero could have counted. Its energy hasn't been tested against measurement."], "values": {"unscreened_plasma_energy_of_free_electrons_eV": 3.57, "least_unscreened_plasma_energy_over_polarisations_eV": 2.23, "polarisation_of_plasmon_and_onset": "in the direction in which the crystal conducts best", "lowest_plasmon_eV": 11.41, "interband_onset_eV": null, "reflectance_percent": {"450 nm": 48, "550 nm": 50, "633 nm": 57, "650 nm": 59}, "permittivity_at_633_nm": {"ε1": -5.6, "ε2": 11}, "dip_in_reflectance": {"wavelength_nm": 410, "reflectance_percent": 46}, "interband_ε2": {"0.5 eV": 111, "0.75 eV": 55, "1 eV": 36, "1.25 eV": 22, "1.5 eV": 15, "2 eV": 11, "3 eV": 9.5, "5 eV": 3.6}, "plasmonic_quality_−ε1/ε2_at_633_nm": 0.5, "colour_CIELAB": {"L*": 77, "a*": 5, "b*": 3, "C*": 6}, "sunlight_absorbed_by_an_opaque_piece_percent": 37, "daylight_through_a_10_nm_film_percent": 39, "width_of_hyperbolic_range_eV": 0.0, "absorption_of_a_small_sphere_in_water_um2_per_um3": {"400 to 700 nm": 25, "700 to 1350 nm": 5.8}, "mean_interband_ε2_from_800_to_2500_nm": 42}, "structure": {"cell": {"a": 10.384, "b": 4.328, "c": 8.018, "beta": 90.78}, "sites": [["Ca", "2a", 0, 0, 0], ["Ca", "2a", 0.1193, 0, 0.5056], ["Mg", "2a", 0.3941, 0, 0.3115], ["Mg", "2a", 0.7162, 0, 0.8102], ["Mg", "2a", 0.7184, 0, 0.1948], ["Pt", "2a", 0.2845, 0, 0.0003], ["Pt", "2a", 0.8332, 0, 0.505], ["Sn", "2a", 0.414, 0, 0.699]], "relaxed_in": "r²SCAN", "starting_structure": "a calculated one from the Open Quantum Materials Database"}, "ground_state": {"method": "r²SCAN", "program": "dft", "energy_above_hull_meV_per_atom": 53, "magnetic_order": "none"}, "notes_on_the_results": {"notes": ["The free electrons' plasma energy is 3.57 eV (4.5 along b, 3.7 at 6° from c and 2.2 nearly perpendicular to the bc plane). The plasmon is given for light polarised in the direction in which the crystal conducts best. With the transitions between bands, the lowest plasmon lies at 11.41 eV, where that polarisation's ε₁ rises through zero and ε₂, with the free electrons' part, is 0.96.", "For light polarised in the direction in which the crystal conducts best, the ε₂ of the transitions between bands is already over 1 at 0.3 eV, the lowest energy that is looked at, so no onset is given. A clear window, in which it stays under 1 just above the plasmon, is looked for only where the plasmon lies under 5 eV.", "At 633 nm, by axis, ε is −7.9 + 15i along b, −7.1 + 7.7i at 14° from c and −1.9 + 11i at 14° from a. Depending on the polarisation, the reflectance runs from 48 to 63%, a contrast of 15 points.", "Between 0.5 and 5 eV, a small sphere of it in water absorbs with its most prominent peak at 4.50 eV, where its cross-section for each volume is 110 μm² per μm³ and ε is −2.2 + 3.4i for the polarisation that absorbs most. The sphere's plasmon needs ε₁ near −3.5 and a small ε₂.", "From 2.29 eV to 2.80 eV, ε₁ is negative for one polarisation and positive for another, and that is the widest of several such stretches. But to count as hyperbolic it has to be larger in size than ε₂ in both, and no such range is 0.05 eV wide. Within that stretch it comes nearest at 2.60 eV, where ε is −3.7 + 9.4i along b and 1.4 + 9.8i at 31° from a."]}, "run_times": {"this_property": ["r²SCAN single point with independent-particle optics (8 atoms, 360 k-points, 124 bands, k·p interpolation between the k-points): 3.0 min on 4 vCPUs (AMD EPYC)."]}}